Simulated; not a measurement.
{"formula": "CoNb2O6", "space_group": "Pbcn", "property": "band gap", "method": {"name": "HSE06, without phonons or spin–orbit coupling", "program": "dft", "known_error": "In our tests on 44 magnetic insulators of 3d metals, HSE06 missed the measured gap, mostly an edge of absorption, by 0.7 eV on average, and was usually too wide."}, "notes": ["The least direct gap is taken within one spin.", "HSE06's band edges were sought on its k-mesh, at points where the ground state's bands lie at or near their edges, and where its own levels pointed to a narrower gap. So a place that symmetry doesn't fix is usually taken from those bands, and is only rough.", "Excitations within a partly filled d shell can absorb light far below this gap.", "Coordinates of k are in the reciprocal axes of the conventional cell.", "The remaining notes are on the crystal's structure and ground state.", "r²SCAN+U can choose the wrong magnetic order, or give one to a crystal that really has none."], "caution": "The crystal's structure or ground state is in some doubt; see the notes after the results.", "structure": {"cell": {"a": 14.157, "b": 5.744, "c": 5.046}, "sites": [["Co", "4c", 0, 0.1588, 0.25], ["Nb", "8d", 0.1598, 0.3188, 0.7482], ["O", "8d", 0.0789, 0.1188, 0.907], ["O", "8d", 0.0958, 0.3947, 0.425], ["O", "8d", 0.2445, 0.3753, 0.0773]], "relaxed_in": "r²SCAN+U (U = 2.3 eV on Co)", "starting_structure": "a measured one from the Crystallography Open Database"}, "values": {"band_gap_eV": 3.64, "gap_type": "indirect, but nearly direct", "valence_top_at": "Γ", "conduction_bottom_at": "near k = (0, 0, 0.17)", "least_direct_gap_eV": 3.67, "least_direct_gap_at": "near k = (0, 0, 0.11)", "sizes_of_the_largest_moments_within_atomic_spheres_μB": {"Co": 2.63}}, "ground_state": {"method": "r²SCAN+U", "program": "dft", "energy_above_hull_meV_per_atom": 0, "band_gap_eV": 2.88, "magnetic_order": "ferromagnetic", "kind_of_order_is_decided_in_this_method": false}, "notes_on_the_results": {"notes": ["At their nearest, the two edges' k-points lie 0.21 Å⁻¹ apart.", "Both edges belong to the minority spin.", "The remaining notes are on the crystal's structure and ground state.", "The magnetic order is undecided, since the lowest states are too close to rank with confidence.", "The gap depends on the order: in r²SCAN+U and on the same k-points, another state, with opposed spins and no net moment, has a gap that is 0.14 eV wider."]}, "run_times": {"this_property": ["HSE06 single point with band energies (36 atoms, 18 k-points, bands at 9 k-points, spin-polarised): 1.8 min on 16 vCPUs (AMD EPYC)."]}}